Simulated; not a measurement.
{"formula": "Mg4MnSe5", "space_group": "C2/m", "property": "relaxed structure and formation energy", "method": {"name": "r²SCAN", "program": "dft", "known_error": "On compounds other than oxides and halides in our tests, it missed measured formation enthalpies by 0.06 eV per atom and volumes by 1.6% on average. Its competing phases and elements may have used any of our builds. Put on one zero, their energies agreed within 0.13 meV per atom in nine of ten, but about one magnetic run in fifty ended in another state."}, "notes": ["A learned potential took the relaxation's first steps, and DFT finished it. No distortion of lower symmetry was looked for, except any that an order of spins or orbitals brings, so the crystal may be unstable against one.", "The hull is built from a list of measured and predicted phases of these elements, in the same method. Most of those were relaxed by a learned potential and then loosely by DFT, which in a few left the potential's cell as it was.", "In our tests the cohesive energies of 22 transition metals missed by 0.4 eV per atom on average, and a compound carries its elements' errors in proportion.", "A label such as Mg1 counts that element's sites, in the structure's order.", "The formation energy is relative to hcp Mg, antiferromagnetic δ-Mn (lower in r²SCAN than its usual form) and trigonal Se.", "A non-collinear magnetic order, of which none was calculated, may be lower.", "Its gap is called direct or indirect in the zone of the magnetic cell, which is twice as large as the crystal's primitive cell and folds its bands.", "r²SCAN can choose the wrong magnetic order, or give one to a crystal that really has none."], "caution": "Some of these results are doubtful; see the notes after them.", "structure": {"cell": {"a": 12.82, "b": 3.867, "c": 9.47, "beta": 119.5}, "sites": [["Mg", "4i", 0.2003, 0, 0.8001], ["Mg", "4i", 0.4003, 0, 0.6006], ["Mn", "2a", 0, 0, 0], ["Se", "2c", 0, 0, 0.5], ["Se", "4i", 0.1996, 0, 0.2994], ["Se", "4i", 0.4004, 0, 0.0995]], "relaxed_in": "r²SCAN", "before_relaxation": {"source": "a calculated one from the Alexandria database", "space_group": "C2/m", "cell": {"a": 12.891, "b": 3.888, "c": 9.519, "beta": 119.48}, "sites": [["Mg", "4i", 0.2002, 0, 0.8005], ["Mg", "4i", 0.3999, 0, 0.6003], ["Mn", "2a", 0, 0, 0], ["Se", "2c", 0, 0, 0.5], ["Se", "4i", 0.1992, 0, 0.2984], ["Se", "4i", 0.4012, 0, 0.0987]]}}, "values": {"formation_energy_eV_per_atom": -1.344, "energy_above_hull_meV_per_atom": 22, "cohesive_energy_eV_per_atom": 3.62, "band_gap_eV": 1.98, "gap_is_direct": true, "least_direct_gap_eV": 1.98, "density_g_per_cm3": 4.45, "volume_Å3_per_atom": 20.43, "magnetic_order": "antiferromagnetic", "kind_of_order_is_decided_in_this_method": true, "net_moment_μB_per_formula_unit": 0.0, "dimensions_of_bonding": 3, "is_polar": false, "nearest_neighbours_Å": {"Mg–Se": 2.73, "Mn–Se": 2.73}, "neighbours": {"Mg1": "6 Se (3 at 2.73 and 3 at 2.74 Å) [MgSe₆ octahedron]", "Mg2": "6 Se (3 at 2.73 and 3 at 2.74 Å) [MgSe₆ octahedron]", "Mn": "6 Se at 2.73 Å [MnSe₆ octahedron]", "Se1": "6 Mg at 2.74 Å", "Se2": "1 Mn at 2.73 Å and 5 Mg (4 at 2.73 and 1 at 2.74 Å)", "Se3": "2 Mn at 2.73 Å and 4 Mg (2 at 2.73 and 2 at 2.74 Å)"}, "shortest_distances_of_other_pairs_Å": {"Mg–Mg": 3.86, "Mg–Mn": 3.86, "Mn–Mn": 3.87}, "lowest_mixture_of_other_formulas": [{"formula": "MgSe", "space_group": "P6_3mc", "share_of_atoms": 0.8, "formation_energy_eV_per_atom": -1.473, "structure_is_from": "the Materials Project"}, {"formula": "MnSe", "space_group": "F-43m", "share_of_atoms": 0.2, "formation_energy_eV_per_atom": -0.94, "structure_is_from": "the Materials Project"}], "energy_above_that_mixture_meV_per_atom": 22}, "notes_on_the_results": {"notes": ["Through its 6 Se, Mg1 shares edges with 9 Mg and 3 Mn, and corners with 4 Mg (Mg–Se–Mg 180°) and 2 Mn. Through its 6 Se, Mg2 shares edges with 10 Mg and 2 Mn, and corners with 5 Mg (Mg–Se–Mg 180°) and 1 Mn. Through its 6 Se, Mn shares edges with 10 Mg and 2 Mn, and corners with 6 Mg.", "Another structure of this formula, one built by analogy with a form of Zn₄MnSe₅, in space group Cm, lies 14 meV per atom below the crystal. That structure has a formation energy of −1.358 eV per atom and 26.2 Å³ per atom, and is listed with 10 atoms in its primitive cell. On its own mesh of k-points, that structure's gap is 2.9 eV in r²SCAN (a full calculation may find another magnetic order, and a gap that differs by about 1 eV).", "The MgSe in the mixture lies 11 meV per atom below a measured form, which is in space group Fm-3m (COD 9008673).", "The MnSe in the mixture lies 40 meV per atom below its usual form, which is in space group Fm-3m (COD 1541251).", "Without a U, the gap in r²SCAN of a compound with moments on an open d shell can be several times too narrow."]}, "run_times": {"relaxation_and_ground_state": ["The learned potential PET-OMat, first guess at the structure, which DFT may not use (10 atoms): 7 s on 4 vCPUs (AMD EPYC).", "r²SCAN single point, 8 runs (spin-polarised): from 9 s (10 atoms, 36 k-points, light settings) to 16 s (10 atoms, 50 k-points, light settings) on 4 vCPUs (AMD EPYC), summing to 99 s.", "r²SCAN single point, 4 runs (spin-polarised): from 6 s (20 atoms, 18 k-points, light settings) to 24 s (20 atoms, 120 k-points) on 16 vCPUs, summing to 53 s.", "r²SCAN relaxation (10 atoms, 48 k-points, spin-polarised, 5 steps): 10 s on 16 vCPUs (AMD EPYC).", "r²SCAN single point with band energies, 2 runs (20 atoms, 120 k-points, spin-polarised): 28 s (bands at 14 k-points) and 54 s (bands at 105 k-points) on 16 vCPUs (AMD EPYC).", "Together these used 46 vCPU-minutes."]}}